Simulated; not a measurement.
{"formula": "Sc2S3", "space_group": "Fddd", "property": "point defect", "of": {"defect": "P on S's site", "site": ["S", "32h", 0.1166, 0.3702, 0.2056]}, "method": {"name": "HSE06 supercell at one k-point, with the atoms held where r²SCAN left them after a search in PBEsol, and corrected for its size", "program": "VASP 6.6.1, with our DFT code for the band gap and the permittivities, and pydefect 0.10.1 for the correction", "known_error": "Only two deep acceptors' levels were checked, which were 0.06 and 0.13 eV deeper than measured."}, "notes": ["VASP then ran HSE06 on six of the defect's structures and on the perfect cell, with the atoms held. Those are the states that were stable in r²SCAN or might become so, and the hybrid hasn't tested any other charge. The valence-band top is the perfect cell's highest level, moved by r²SCAN's step from its k-point to the true top, and the gap of 2.0 eV is HSE06's by our DFT code.", "Only the nearest neighbours are listed, so longer bonds may be left out.", "The remaining notes are on the crystal's structure and ground state.", "The gap in r²SCAN is typically 20 to 30% too narrow, by our tests."], "structure": {"origin_choice": 2, "cell": {"a": 7.414, "b": 10.418, "c": 22.121}, "sites": [["Sc", "16g", 0.125, 0.125, 0.0414], ["Sc", "16g", 0.125, 0.125, 0.3775], ["S", "16e", 0.3654, 0.125, 0.125], ["S", "32h", 0.1166, 0.3702, 0.2056]], "relaxed_in": "r²SCAN", "starting_structure": "a calculated one from the Materials Project"}, "values": {"host_band_gap_eV": 1.99, "stable_charges": [3, 1, -1], "further_charges_may_be_stable": true, "transition_levels": [{"charges": "+3/+1", "above_valence_band_eV": 0.77, "below_conduction_band_eV": 1.22}, {"charges": "+1/-1", "above_valence_band_eV": 0.89, "below_conduction_band_eV": 1.1}]}, "ground_state": {"method": "r²SCAN", "program": "our DFT code", "energy_above_hull_meV_per_atom": 0, "magnetic_order": "none"}, "notes_on_the_results": {"notes": ["Charges from +3 to −1 were calculated, in a supercell of 60 atoms whose images lie 10.4 Å apart. There, at one mean-value k-point, away from Γ, VASP relaxed 17 defect structures with PBEsol, and then, with r²SCAN, the best at each charge that the defect held. A relaxation stops, often at its first step in the second functional, once it is predicted to gain under 4 meV more in the first or 8 meV in the second, and that gain is counted. One that runs out of steps may have up to 50 meV left. The size correction (after Kumagai and Oba) uses a static permittivity of 19 to 20 by axis. Of two sites it is on the one that is lowest at a charge of −1, by 0.08 eV in PBEsol. Its other charges were started only there, and on another site its levels may differ.", "As the Fermi level rises through the gap, the defect's charge goes from +3 to +1, then −1. (+3/+1) lies 0.77 eV above the valence-band top and 1.22 eV below the conduction-band bottom. It takes more than one electron at once (negative U), and there the charge +2 lies 0.68 eV higher. (+1/−1) lies 0.89 eV above the valence-band top and 1.10 eV below the conduction-band bottom. It takes more than one electron at once, but there the charge 0 lies 0.06 eV higher, so near that a negative U isn't shown.", "Counting from the valence-band top, the study from r²SCAN's energies, in the same gap, has (+3/0) at 0.70 eV; (0/−1) at 0.78 eV.", "At a charge of −1, it has 4 Sc at 2.56 Å, where S had 4 Sc at 2.56 to 2.61 Å. At a charge of +1, it has 1 S at 2.25 Å and 4 Sc at 2.52 to 2.74 Å, where S had 4 Sc at 2.56 to 2.61 Å, and lies 0.6 Å off the site, and one S atom has moved 0.7 Å towards the defect's site. At a charge of +3, it has 2 S at 2.14 Å and 1 Sc at 2.77 Å, where S had 4 Sc at 2.56 to 2.61 Å (of which 3 Sc are now 2.94 to 3.96 Å away), and lies 1.9 Å off the site, and one Sc atom has moved 1.8 Å away from the defect's site."]}, "run_times": {"this_property": ["Our DFT code, r²SCAN single point (20 atoms, 24 k-points): 10 s on 4 vCPUs (AMD EPYC).", "Our DFT code, HSE06 single point (20 atoms, 48 k-points): 1.7 min on 32 vCPUs (AMD EPYC).", "Our DFT code, r²SCAN single point with band energies (20 atoms, 63 k-points, bands at 4 k-points): 13 s on 4 vCPUs (AMD EPYC).", "Our DFT code, r²SCAN DFPT Γ-point phonons, permittivity and Born charges with their ground state (20 atoms, 48 k-points, further k-points of its own for the field's response): 70 s on 16 vCPUs (AMD EPYC).", "pydefect, finite-size charge corrections, 29 runs: 2 to 5 s each on 4 vCPUs (AMD EPYC), summing to 79 s.", "Its runs, timed or not, include those on the perfect crystal, and the semilocal search for the defect's structures."]}}